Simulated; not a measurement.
{"film": "porous organosilicate glass (SiCOH) with two methyl groups to three Si", "guest": "Pd", "method": "Plane-wave PAW DFT in our DFT code, at Γ, in fixed periodic cells with one added atom of the guest. Many starts were proposed by a learned potential, and r²SCAN found every structure here, with a cutoff of 330 eV, coarse grids and a held total spin. Energies are single points at those structures, with a free spin and the program's search for lower electronic states, in r²SCAN, r²SCAN+rVV10 and PBEsol at 570 eV, and in HSE06 and DD-PBE0 at 510 eV. (The cutoffs are smooth, and the program's warnings quote their upper ends, 10% higher.) Another method may prefer another site, spin or path than r²SCAN's. DD-PBE0 is PBE0 with 1/ε∞ of exact exchange, here 0.54. A full shell with a wide gap was tested for a magnetic state only in r²SCAN. There is no spin–orbit coupling, and no thermal or zero-point term. A cell's highest filled and lowest empty Kohn–Sham levels are given where they lie at the guest, shifted for its images, which can put them outside the gap.", "cells": "The film is modelled by 5 periodic cells, with no surface, which were chosen from 12 for a low energy and a wide gap. Each was built from chosen groups, with no dangling bond, by Wooten, Winer and Weaire's bond switching on our own rough springs, at a chosen 1.12 g/cm³ and around a pore about 1 nm wide, so its chemistry is assumed, and a deposited film has more defects. The learned potential PET-MAD-S 1.6 then relaxed each, with or without a brief anneal, and kept whichever of 50 or more local disturbances lowered it, and r²SCAN+rVV10 relaxed it to zero stress. This record uses 3 of them.", "check_against_measurements": "We found no measured energy of solution or charge level to check these against. Ten ions' bonds in silica, two silicate glasses and As₂Se₃ were a mean of 3.7% from those in X-ray absorption, and mostly too long, which missed our mark of 3%. The measured ions have compensating charges nearby, which these lack, and six are in a glass of another composition.", "known_errors": "Cells scatter by a median 0.14 eV, and in 10 trials another seed's first search moved the stablest energy by a mean of 0.15 eV (each about 6% of a typical one), and at worst by 0.65 eV. In cells four times as large, 9 energies at charge +1 moved by a mean of 0.02 eV (about 1%), 16 at +2 by 0.10 eV (2%), and 10 at higher charges by 0.25 eV (5%), and at worst by 0.53 eV. About a tenth of charged sites have a potential that is centred away from the guest, and can be further off. VASP's r²SCAN, at the same structures, differed from 21 energies of solution by a mean of 0.04 eV (1.5%). A search twice as hard found a site over 0.1 eV lower for 16 of 81 charges, and ended that much higher for 3. Real films have rarer and deeper sites, and other defects, than a few small cells do, and their density may differ.", "film_alone": {"atoms_in_a_cell": {"Si": 27, "C": 18, "O": 45, "H": 54}, "density_g_per_cm3": 1.29, "r²SCAN_permittivity_at_Γ_as_a_median_of_three_cells": {"static": 2.59, "optical": 1.85}, "gap_at_Γ_eV": {"r²SCAN": 6.39, "r²SCAN+rVV10": 6.26, "PBEsol": 5.65, "HSE06": 7.02, "DD-PBE0": 10.24}}, "definitions": "An energy of solution is that of moving one atom from its own crystal (fcc Pd, relaxed in each semilocal method on a dense mesh), or from the vacuum, to the lowest site found in a cell. Any electrons go to or from the middle of that method's gap. A real contact sets another Fermi level, and each eV higher adds the charge × 1 eV, so a negative energy needn't mean that the metal dissolves. A charge is the whole cell's, and needn't be the guest's oxidation state. Its images are corrected by Kumagai and Oba's scheme. Charges from −1 to +2 were tried. A learned potential relaxed over 100 starts in a cell, in its voids and its bonds, and at each charge r²SCAN relaxed the lowest few and some others. In cell 2 r²SCAN also started from low sites found there for Pt. In cell 1 r²SCAN also started from low sites found there for Pt. In cell 3 r²SCAN also started from low sites found there for Pt. The guest replaces no atom, so a slow reaction with the film could end lower. A charge has values only if r²SCAN leaves no loose electron, hole or spin in the film in at least half of the cells, though the film's own bonds may take up or give a pair of electrons. A level under 0 or over the gap lies in a band. Two of the film's atoms count as bonded up to 0.33 Å over their covalent radii's sum, unless both are Si, Ge, B or P and they share two or more N, O or C neighbours. A bond is listed as broken or made only if their distance also changes by over 0.5 Å, and a metal's contacts with metals, Si or Ge aren't listed.", "stablest_charge_at_mid-gap": {"r²SCAN": "0", "r²SCAN+rVV10": "0", "PBEsol": "0", "HSE06": "0", "DD-PBE0": "+1"}, "its_mean_energy_of_solution_eV": {"from_its_crystal": {"r²SCAN": 2.18, "r²SCAN+rVV10": 2.26, "PBEsol": 2.22}, "from_the_free_atom": {"r²SCAN": -1.92, "r²SCAN+rVV10": -2.18, "PBEsol": -2.23, "HSE06": -1.06, "DD-PBE0": -1.18}}, "references'_moments_μB": {"an_atom_of_its_crystal": {"r²SCAN": 0.4, "r²SCAN+rVV10": 0.4, "PBEsol": 0.2}}, "mean_charge_levels_over_the_valence_edge_eV": {"r²SCAN": {"+2/+1": 0.27, "+1/0": 2.1, "0/−1": 5.74}, "r²SCAN+rVV10": {"+2/+1": 0.26, "+1/0": 2.14, "0/−1": 5.75}, "PBEsol": {"+2/+1": 0.46, "+1/0": 1.44, "0/−1": 5.38}, "HSE06": {"+2/+1": 0.79, "+1/0": 2.97, "0/−1": 6.44}, "DD-PBE0": {"+2/+1": 2.04, "+1/0": 5.82, "0/−1": 8.69}}, "methods_agree_on": {"the_stablest_charge": false, "the_sign_from_its_crystal": true, "the_sign_from_the_free_atom": true}, "by_charge": {"−1": {"mean_from_its_crystal_eV": {"r²SCAN": 4.72, "r²SCAN+rVV10": 4.89, "PBEsol": 4.77}, "mean_from_the_free_atom_eV": {"r²SCAN": 0.63, "r²SCAN+rVV10": 0.45, "PBEsol": 0.33, "HSE06": 1.88, "DD-PBE0": 3.09}, "r²SCAN_lowest_sites": {"cell 1": {"from_its_crystal_eV": 4.68, "charge_correction_in_that_eV": 0.56, "film's_bonds_changed": {"broken": {"Si–C": 1}}, "neighbours_Å": "C 2.11, Si 2.24", "guest's_Bader_charge_e": -0.46, "cell's_moment_μB": 1.0, "guest's_Hirshfeld_moment_μB": 0.46, "highest_filled_level": {"over_the_film's_valence_edge_eV": 5.61, "share_on_the_guest": 0.41}, "lowest_empty_level": {"over_the_film's_valence_edge_eV": 6.72, "share_on_the_guest": 0.41}, "atoms_within_3.6_Å_of_the_guest_xyz": "C 2.05 0.10 -0.49; Si -1.03 1.91 -0.56; H 0.00 -1.93 -1.54; H 2.21 0.97 -1.13; H 2.35 -0.81 -1.02; H 2.67 0.21 0.41; H 1.37 2.05 1.41; H 1.97 -1.42 1.80; H 0.72 -0.18 -3.03; O 0.10 3.10 -0.85; O -0.97 -1.52 2.83; C -0.60 -2.79 -1.85; O -1.95 2.01 -1.96; O -2.05 2.69 0.53; O -1.75 -2.91 0.75"}, "cell 2": {"from_its_crystal_eV": 4.76, "charge_correction_in_that_eV": 0.55, "film's_bonds_changed": {"broken": {"Si–C": 1}}, "neighbours_Å": "C 2.10, Si 2.26", "guest's_Bader_charge_e": -0.45, "cell's_moment_μB": 1.0, "guest's_Hirshfeld_moment_μB": 0.49, "highest_filled_level": {"over_the_film's_valence_edge_eV": 5.47, "share_on_the_guest": 0.42}, "lowest_empty_level": {"over_the_film's_valence_edge_eV": 6.65, "share_on_the_guest": 0.44}, "atoms_within_3.6_Å_of_the_guest_xyz": "C -0.29 1.07 -1.78; Si -1.38 -1.68 0.60; H 1.04 -1.55 -1.72; H 0.69 1.52 -2.03; H -0.58 0.41 -2.60; H -1.03 1.87 -1.69; H 0.93 2.63 0.23; O -2.93 -1.15 0.95; H -2.64 -0.33 -1.97; O -1.68 -2.84 -0.57; O -1.09 -2.70 1.90; O -0.08 1.88 3.04"}, "cell 3": {"from_its_crystal_eV": 4.73, "charge_correction_in_that_eV": 0.54, "film's_bonds_changed": {"broken": {"Si–C": 1}}, "neighbours_Å": "C 2.09, Si 2.25", "guest's_Bader_charge_e": -0.44, "cell's_moment_μB": 1.0, "guest's_Hirshfeld_moment_μB": 0.48, "highest_filled_level": {"over_the_film's_valence_edge_eV": 5.43, "share_on_the_guest": 0.42}, "lowest_empty_level": {"over_the_film's_valence_edge_eV": 6.62, "share_on_the_guest": 0.44}, "atoms_within_3.6_Å_of_the_guest_xyz": "C -1.31 1.51 -0.61; Si -0.13 -2.13 -0.69; H -0.68 -0.27 2.36; H -0.98 2.39 -0.04; H -2.34 1.27 -0.33; H -1.25 1.73 -1.67; H 1.09 2.15 -2.26; O -0.47 -2.32 -2.33; O -1.28 -3.14 0.01; H 3.03 -0.53 -1.46; O 1.24 -3.13 -0.57; H -3.02 -1.00 -1.29; C -1.13 -0.33 3.37"}}}, "0": {"mean_from_its_crystal_eV": {"r²SCAN": 2.18, "r²SCAN+rVV10": 2.26, "PBEsol": 2.22}, "mean_from_the_free_atom_eV": {"r²SCAN": -1.92, "r²SCAN+rVV10": -2.18, "PBEsol": -2.23, "HSE06": -1.06, "DD-PBE0": -0.48}, "r²SCAN_lowest_sites": {"cell 1": {"from_its_crystal_eV": 2.14, "film's_bonds_changed": {"broken": {"Si–C": 1}}, "neighbours_Å": "C 2.02, Si 2.22, O 2.37, O 2.52", "guest's_Bader_charge_e": -0.35, "cell's_moment_μB": 0, "highest_filled_level": {"over_the_film's_valence_edge_eV": 2.49, "share_on_the_guest": 0.76}, "atoms_within_3.6_Å_of_the_guest_xyz": "C -1.36 0.73 1.30; Si -0.85 1.64 -1.23; O 1.63 -1.26 -1.17; H -1.96 -0.15 1.54; H -0.76 1.04 2.16; O 0.83 -2.11 1.10; H -2.04 1.54 1.04; Si 1.37 -2.66 -0.35; O -0.06 1.64 -2.69; O -0.69 3.16 -0.62; O -2.41 1.50 -1.70; H -0.84 -3.14 -1.28; O 3.37 0.09 1.20"}, "cell 2": {"from_its_crystal_eV": 2.16, "film's_bonds_changed": {"broken": {"Si–C": 1}}, "neighbours_Å": "C 2.02, Si 2.22, O 2.35, O 2.58", "guest's_Bader_charge_e": -0.31, "cell's_moment_μB": 0, "highest_filled_level": {"over_the_film's_valence_edge_eV": 2.43, "share_on_the_guest": 0.75}, "atoms_within_3.6_Å_of_the_guest_xyz": "C -0.44 1.09 -1.64; Si -1.83 -1.15 -0.51; O 0.39 -1.40 1.85; H 0.53 1.48 -1.96; O 1.70 1.65 1.03; H -1.10 1.91 -1.36; H -0.89 0.57 -2.49; O -1.90 -2.21 0.77; Si -1.06 -2.15 2.15; O -0.63 2.68 1.71; O -3.21 -0.27 -0.47; H 0.70 -0.78 -3.22; O -1.97 -2.06 -1.86; Si 0.88 3.06 1.28; O 2.84 -0.47 2.01; Si 1.66 -1.16 2.87; Si 3.16 0.97 1.34"}, "cell 3": {"from_its_crystal_eV": 2.23, "film's_bonds_changed": {"broken": {"Si–C": 1}}, "neighbours_Å": "C 2.00, Si 2.20, O 2.32, O 2.52", "guest's_Bader_charge_e": -0.37, "cell's_moment_μB": 0, "highest_filled_level": {"over_the_film's_valence_edge_eV": 2.5, "share_on_the_guest": 0.74}, "atoms_within_3.6_Å_of_the_guest_xyz": "C -0.48 1.06 1.63; Si -1.85 -1.14 0.30; O 0.39 -1.06 -2.02; H 0.47 1.54 1.87; O 2.25 0.40 -1.05; H -1.22 1.82 1.38; H -0.81 0.50 2.51; O -1.94 -1.96 -1.15; Si 1.88 -0.48 -2.38; Si -1.15 -1.48 -2.49; O -1.82 -2.31 1.45; O -3.26 -0.34 0.47; H -2.23 0.71 -2.58; O 3.33 0.08 1.28"}}}, "+1": {"mean_from_its_crystal_eV": {"r²SCAN": 3.28, "r²SCAN+rVV10": 3.25, "PBEsol": 3.6}, "mean_from_the_free_atom_eV": {"r²SCAN": -0.82, "r²SCAN+rVV10": -1.19, "PBEsol": -0.84, "HSE06": -0.51, "DD-PBE0": -1.18}, "r²SCAN_lowest_sites": {"cell 1": {"from_its_crystal_eV": 3.18, "charge_correction_in_that_eV": 0.49, "film's_bonds_changed": "none", "neighbours_Å": "O 2.16, O 2.19, O 2.34, O 2.58", "guest's_Bader_charge_e": 0.65, "cell's_moment_μB": 1.0, "guest's_Hirshfeld_moment_μB": 0.82, "highest_filled_level": {"over_the_film's_valence_edge_eV": 0.22, "share_on_the_guest": 0.89}, "lowest_empty_level": {"over_the_film's_valence_edge_eV": 2.02, "share_on_the_guest": 0.78}, "atoms_within_3.6_Å_of_the_guest_xyz": "O 1.13 1.42 -1.17; O -1.25 -1.65 0.70; O 1.80 -0.18 1.49; O -0.93 -1.49 -1.89; H -1.68 2.30 -0.07; Si -1.96 -2.09 -0.75; Si 2.27 0.49 -1.95; H -1.88 1.80 -1.76; C -1.48 2.57 -1.11; O 1.45 -0.67 -2.75; Si 0.31 2.86 -1.40; Si 0.52 -1.97 -2.48; O -0.08 -1.17 3.01; O 3.15 -0.18 -0.76; Si 1.19 -0.18 3.02; Si 3.09 -0.85 0.71; Si -0.97 -2.25 2.22; O 1.15 -2.91 -1.33"}, "cell 2": {"from_its_crystal_eV": 3.14, "charge_correction_in_that_eV": 0.49, "film's_bonds_changed": "none", "neighbours_Å": "O 2.20, O 2.24, O 2.39, O 2.46", "guest's_Bader_charge_e": 0.65, "cell's_moment_μB": 1.0, "guest's_Hirshfeld_moment_μB": 0.82, "highest_filled_level": {"over_the_film's_valence_edge_eV": 0.32, "share_on_the_guest": 0.86}, "lowest_empty_level": {"over_the_film's_valence_edge_eV": 2.09, "share_on_the_guest": 0.79}, "atoms_within_3.6_Å_of_the_guest_xyz": "O -0.68 -2.02 0.55; O 0.45 2.02 -0.86; O 1.91 -0.75 1.23; O -1.83 0.97 -1.32; H 0.85 -0.24 -2.65; Si -1.16 2.42 -0.93; H 0.18 1.33 2.60; H -1.87 0.27 2.24; O 1.55 -2.43 -0.75; Si 0.02 -2.96 -0.60; Si 2.67 -1.83 0.26; O -1.60 2.80 0.57; Si -2.03 -2.08 1.55; O 2.82 1.11 -1.47; Si 1.97 2.48 -1.36; Si 1.85 -0.47 2.87; C -2.01 -0.69 2.74; C 1.13 1.20 3.11; O -0.72 -2.83 -2.01"}, "cell 3": {"from_its_crystal_eV": 3.5, "charge_correction_in_that_eV": 0.49, "film's_bonds_changed": "none", "neighbours_Å": "H 2.03, O 2.17, O 2.23, O 2.40, Si 2.90", "guest's_Bader_charge_e": 0.63, "cell's_moment_μB": 1.0, "guest's_Hirshfeld_moment_μB": 0.79, "highest_filled_level": {"over_the_film's_valence_edge_eV": 0.1, "share_on_the_guest": 0.86}, "lowest_empty_level": {"over_the_film's_valence_edge_eV": 1.85, "share_on_the_guest": 0.74}, "atoms_within_3.6_Å_of_the_guest_xyz": "H -1.12 1.43 -0.91; O -1.54 -0.03 1.53; O 1.44 -0.34 -1.66; O 1.87 -1.36 0.64; C -1.98 1.02 -1.50; Si 2.68 -0.64 -0.61; Si -2.18 -0.81 -1.74; O -0.83 -1.47 -2.39; O -2.53 -1.56 -0.33; H 2.63 1.63 0.31; Si -2.50 -1.39 1.28; Si 0.64 -1.04 -2.95; O -0.27 2.08 2.42; Si -1.38 0.98 2.82; H -2.87 1.43 -1.01; H -1.87 1.48 -2.48; C 3.41 0.96 -0.06"}}}, "+2": {"mean_from_its_crystal_eV": {"r²SCAN": 6.2, "r²SCAN+rVV10": 6.12, "PBEsol": 5.96}, "mean_from_the_free_atom_eV": {"r²SCAN": 2.11, "r²SCAN+rVV10": 1.68, "PBEsol": 1.52, "HSE06": 2.2, "DD-PBE0": 1.91}, "r²SCAN_lowest_sites": {"cell 1": {"from_its_crystal_eV": 6.28, "charge_correction_in_that_eV": 1.83, "film's_bonds_changed": {"broken": {"Si–C": 1}, "made": {"Si–O": 1}}, "neighbours_Å": "C 1.98, O 2.11, O 2.15", "guest's_Bader_charge_e": 0.56, "cell's_moment_μB": 0, "highest_filled_level": {"over_the_film's_valence_edge_eV": -0.91, "share_on_the_guest": 0.8}, "lowest_empty_level": {"over_the_film's_valence_edge_eV": 1.69, "share_on_the_guest": 0.46}, "atoms_within_3.6_Å_of_the_guest_xyz": "C -1.85 0.65 -0.27; O -0.52 -0.87 1.85; O 0.79 1.01 -1.72; H -2.44 -0.26 -0.34; H -1.83 1.23 -1.19; H -2.11 1.25 0.61; H 1.86 -1.66 -0.51; Si 1.36 -0.34 -2.56; O 0.39 2.92 -0.06; H 2.43 0.23 1.72; Si 0.32 0.04 2.99; C 2.40 -1.33 -1.40; Si 1.31 2.55 -1.35; Si -0.99 -2.51 1.68; O -0.02 -3.15 0.53; O 0.02 -1.07 -3.04; O -0.04 1.66 2.94; C 2.11 -0.19 2.68; H 3.28 -0.76 -1.10"}, "cell 2": {"from_its_crystal_eV": 5.86, "charge_correction_in_that_eV": 1.73, "film's_bonds_changed": {"broken": {"Si–C": 2}, "made": {"Si–O": 1}}, "neighbours_Å": "C 2.00, C 2.01, O 2.30, Si 2.31", "guest's_Bader_charge_e": 0.06, "cell's_moment_μB": 0, "lowest_empty_level": {"over_the_film's_valence_edge_eV": 1.61, "share_on_the_guest": 0.39}, "atoms_within_3.6_Å_of_the_guest_xyz": "C -0.27 -1.27 1.53; C 0.93 -1.47 -1.02; O 0.22 1.58 -1.65; Si -2.08 -0.54 -0.84; H 1.96 -1.25 -0.75; H 0.71 -1.35 1.99; H -0.99 -0.77 2.18; H 0.70 -1.27 -2.06; H 0.61 -2.46 -0.70; H -0.64 -2.25 1.25; O -2.28 0.85 -1.65; O -1.94 -1.84 -1.77; Si -1.28 1.98 -2.31; O -3.26 -0.73 0.22; Si 1.64 1.97 -2.42"}, "cell 3": {"from_its_crystal_eV": 6.47, "charge_correction_in_that_eV": 1.74, "film's_bonds_changed": {"broken": {"Si–C": 1}, "made": {"Si–O": 1}}, "neighbours_Å": "H 1.82, C 1.98, O 2.28, O 2.46", "guest's_Bader_charge_e": 0.57, "cell's_moment_μB": 0, "highest_filled_level": {"over_the_film's_valence_edge_eV": -1.61, "share_on_the_guest": 0.82}, "lowest_empty_level": {"over_the_film's_valence_edge_eV": 0.84, "share_on_the_guest": 0.46}, "atoms_within_3.6_Å_of_the_guest_xyz": "H -1.64 -0.79 -0.12; C -0.22 -0.22 1.96; O 0.72 0.32 -2.14; C -2.41 0.05 -0.22; O 2.44 0.19 -0.25; H 0.45 0.54 2.36; H 0.09 -1.24 2.17; H -2.22 0.76 -1.02; H -1.25 -0.06 2.27; H 0.22 -2.55 -0.75; H -2.60 0.54 0.73; Si 2.22 0.87 -1.77; H 1.64 3.05 -0.85; O -1.52 -0.44 -3.21; Si 3.41 0.28 1.05; Si 0.05 -0.24 -3.57"}}}}, "run_times": ["the guest's starting places, by geometry alone, 3 runs: 12 to 24 s each on 4 vCPUs (AMD EPYC 9755).", "relaxations with a learned potential, and not DFT, 24 runs (145 atoms): 4 to 33 s each on one shared H100.", "relaxations at each charge, in r²SCAN at the searches' cutoff, in our DFT code, 3 runs (145 atoms): 172 to 213 s each on one H100.", "relaxations at each charge, in r²SCAN at the searches' cutoff, in our DFT code, 13 runs (145 atoms): 76 to 732 s each on 4 vCPUs (AMD EPYC 9755).", "single points in r²SCAN, then r²SCAN+rVV10, then PBEsol, with the search for lower states, in our DFT code, 15 runs (144 to 145 atoms): 53 to 409 s each on 8 vCPUs (AMD EPYC, AMD EPYC 9755).", "single points in HSE06, then DD-PBE0, with the search for lower states, in our DFT code, 3 runs (144 atoms): 16 to 21 s each on one H200.", "relaxations of the film with the guest taken out, in r²SCAN at the searches' cutoff, in our DFT code, 5 runs (144 atoms): 315 to 882 s each on 4 vCPUs (AMD EPYC 9755).", "single points in HSE06, then DD-PBE0, with the search for lower states, in our DFT code, 12 runs (145 atoms): 32 to 49 s each on one H100.", "single points in r²SCAN, with the search for lower states, in our DFT code, 2 runs (144 atoms): 85 to 206 s each on 8 vCPUs (AMD EPYC 9755).", "the free atom in r²SCAN, in our DFT code (1 atoms): 465 s on 8 vCPUs (AMD EPYC).", "the free atom in r²SCAN+rVV10, in our DFT code (1 atoms): 400 s on 8 vCPUs (AMD EPYC).", "the free atom in PBEsol, in our DFT code (1 atoms): 123 s on 8 vCPUs (AMD EPYC).", "the free atom in HSE06, in our DFT code (1 atoms): 120 s on 8 vCPUs (AMD EPYC).", "the free atom in DD-PBE0, in our DFT code (1 atoms): 201 s on 8 vCPUs (AMD EPYC 9755).", "the guest's own crystal, relaxed in r²SCAN, in our DFT code (1 atoms): 10 s on 8 vCPUs (AMD EPYC).", "the guest's own crystal, relaxed in r²SCAN+rVV10, in our DFT code (1 atoms): 13 s on 8 vCPUs (AMD EPYC).", "the guest's own crystal, relaxed in PBEsol, in our DFT code (1 atoms): 11 s on 8 vCPUs (AMD EPYC)."]}